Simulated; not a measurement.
{"formula": "Sr3Bi2Te2S4", "space_group": "R-3m", "property": "refractive index and optical absorption", "method": {"name": "r²SCAN+rVV10 by independent particles, moved to HSE06's gap, without excitons, local fields, phonons or spin–orbit coupling", "program": "dft", "known_error": "In our test on PbTe, whose gap spin–orbit coupling nearly closes, this method falsely made it a solar cell of 28% efficiency."}, "notes": ["Local fields would lower the index and the absorption most for light polarised perpendicular to its layers. In our tests on four layered semiconductors, that index less the one within the layers was 0.2 to 0.6 too high, so a large birefringence may be half the real one, and a small one many times too small or of the wrong sign. If p, d or f levels of Bi and Te form a band edge, spin–orbit coupling mixes them, which can brighten a weak or forbidden transition, though not one that parity forbids, and can shrink the spread between polarisations.", "The onsets share the error of HSE06's gap. In our tests on 56 compounds of Tl, Pb or Bi, HSE06 without spin–orbit coupling missed the measured gap by 0.5 eV on average, and was usually too wide.", "The remaining notes are on the crystal's structure and ground state.", "The ground state's two gaps alone don't show whether spin–orbit coupling has inverted the bands.", "Without spin–orbit coupling, the gap in r²SCAN+rVV10 of a compound of Pb, Bi or Po can be far wider than the real one, as it is in PbTe and Bi₂Te₃.", "With spin–orbit coupling a gap in r²SCAN+rVV10 is usually too narrow, unless the bands are inverted, so it needn't be nearer the real one than the gap without."], "caution": "Some of these results are doubtful; see the notes after them.", "values": {"refractive_index_at_long_wavelengths": 3.0, "electronic_permittivity": 8.99, "refractive_index_at_589_nm": 3.68, "refractive_index_at_589_nm_by_polarisation": {"across c": 3.83, "along c": 3.36}, "birefringence_at_long_wavelengths": 0.154, "birefringence_at_589_nm": 0.477, "abbe_number": null, "onset_of_direct_absorption_at_1_per_μm_eV": 1.91, "onset_above_band_gap_eV": 0.36, "onset_of_direct_absorption_at_10_per_μm_eV": 2.33, "direct_absorption_at_589_nm_per_μm": 2.2, "efficiency_of_an_ideal_solar_cell_0.5_μm_thick_by_direct_absorption_percent": 22.1}, "structure": {"cell": {"a": 4.261, "c": 61.865}, "sites": [["Sr", "3a", 0, 0, 0], ["Sr", "6c", 0, 0, 0.2773], ["Bi", "6c", 0, 0, 0.4458], ["Te", "6c", 0, 0, 0.1923], ["S", "6c", 0, 0, 0.0835], ["S", "6c", 0, 0, 0.3614]], "relaxed_in": "r²SCAN+rVV10", "starting_structure": "a calculated one, made by putting other elements into a structure from the Materials Project or the Crystallography Open Database and relaxing it with the learned potential PET-OMat"}, "ground_state": {"method": "r²SCAN+rVV10", "program": "dft", "energy_above_hull_meV_per_atom": 12, "magnetic_order": "none"}, "notes_on_the_results": {"notes": ["Spin–orbit coupling takes much of HSE06's gap, so this spectrum, which lacks it, may be far from the real one.", "Every transition is moved up by 0.24 eV, which makes the least direct gap 1.56 eV, as in HSE06. That is also its band gap.", "The transition across r²SCAN+rVV10's least direct gap, at Γ, is weak: its Kane energy 2|p|²/m is 0.52 eV, as a mean over polarisations (0.00 across c and 1.6 along c). The first transition at that point whose mean Kane energy is 1 eV or more lies 0.69 eV higher.", "Direct absorption that is under 1 per μm, but can still matter in a thick piece, begins at the least direct gap of 1.56 eV.", "Some polarisation reaches 1 per μm at 1.63 eV, and at 1.95 eV all of them do, a spread of 0.32 eV. By axis, it is first reached at 1.95 eV across c and 1.63 eV along c.", "Up to 9 eV, the mean ε₂, smoothed, has peaks of 18 at 4.2 eV and 4.6 at 7.5 eV.", "Light of 589 nm lies above the direct gap, so the index there is the real part of a complex one, which we haven't tested and which can change fast with the wavelength. The mean index rises by 0.4574 from 656 to 486 nm, for an Abbe number of 5.9, which doesn't count, since the crystal absorbs at or near those wavelengths.", "Sunlight (AM1.5G) offers 27.0 mA/cm² above the band gap of 1.56 eV, of which a film 500 nm thick on a mirror, with no reflection at its front, absorbs 19.2. With only the radiative loss of a perfect absorber with that gap, a film's efficiency would be 22.1%.", "Spin–orbit coupling, which is left out, narrows the least direct gap by 1.00 eV, and may move the onsets by as much. The absorption at 589 nm could then be much stronger. A solar cell's efficiency could be far from this one."]}, "run_times": {"this_property": ["HSE06 single point with band energies (11 atoms, 49 k-points, bands at 1 k-point): 27 s on 16 vCPUs (AMD EPYC).", "r²SCAN+rVV10 single point with independent-particle optics, 2 runs (11 atoms, 64 k-points): 37 s (1 k-point for the optics, 33 empty bands) and 3.5 min (73 empty bands) on 4 vCPUs (AMD EPYC).", "Together these used 24 vCPU-minutes."]}}